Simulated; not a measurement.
{"formula": "Hg2SeBrCl", "space_group": "C2/m", "property": "Bader charges", "method": {"name": "r²SCAN+rVV10, with Bader's analysis of the density", "program": "our DFT code", "known_error": "In our tests on over 100 crystals, our DFT code's and VASP's mean charges of an element differed by 0.01 e in the median, and by about 0.3 e at most, in perchlorates, where our DFT code's match a calculation with all the electrons."}, "notes": ["Sites are numbered by element in the order of the structure's list, and are given only where an element's atoms differ by 0.05 e or more.", "A Bader charge is not an oxidation state: in a salt it's usually smaller, and in an alloy it also counts how the atoms share the space.", "Our own script averages the atoms' charges, and gives any maximum of the density on a bond between two like atoms of a non-metal or metalloid to those atoms.", "The values leave out spin–orbit coupling.", "The remaining notes are on the crystal's structure and ground state.", "The gap in r²SCAN+rVV10 is typically 20 to 30% too narrow, by our tests."], "values": {"mean_charges_e": {"Hg": 0.59, "Se": -0.19, "Br": -0.49, "Cl": -0.5}, "charges_of_unlike_sites_e": {"Hg1": 0.53, "Hg2": 0.66}, "mean_basin_volumes_Å3": {"Hg": 25.6, "Se": 29.3, "Br": 37.0, "Cl": 29.2}}, "structure": {"cell": {"a": 13.376, "b": 4.423, "c": 10.617, "beta": 110.63}, "sites": [["Hg", "4i", 0.0699, 0, 0.3651], ["Hg", "4i", 0.3492, 0, 0.153], ["Se", "4i", 0.454, 0, 0.769], ["Br", "4i", 0.1685, 0, 0.6292], ["Cl", "4i", 0.1599, 0, 0.0545]], "relaxed_in": "r²SCAN+rVV10", "starting_structure": "a calculated one from the Alexandria database"}, "ground_state": {"method": "r²SCAN+rVV10", "program": "our DFT code", "energy_above_hull_meV_per_atom": 56, "magnetic_order": "none"}, "run_times": {"this_property": ["Our DFT code, r²SCAN+rVV10 single point with Bader charges (10 atoms, 144 k-points): 14 s on 16 vCPUs (Intel Xeon)."]}}